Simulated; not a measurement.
{"formula": "CsSr2Nb3O10", "space_group": "P4/mmm", "property": "orbital make-up of the electronic states", "method": {"name": "r²SCAN, with Löwdin's projections of the states", "program": "our DFT code", "known_error": "In our tests on 61 crystals, our DFT code and VASP agreed within 0.05 eV on a centre and 1 point on a share nine times in ten, but another choice of orbitals often changes a share by 10 to 60% of itself, and typically moves a centre by 0.1 eV, or by 0.3 for an early metal's d and 0.7 for a metal's p."}, "notes": ["Our DFT code projects the states on free atoms' orbitals, made orthogonal by Löwdin's method, and our own script averages over energy, so counts and shares are approximate.", "A shell's centre is the mean energy of the middle 80% of its filled states, over all its element's atoms, and its marks are the means around their 10% and 90% points. Its count includes its share of the bonds, so a formally empty shell has one too.", "What a shell has below the lowest energy that is counted, as in the 2s bands of N, O and F, is left out, so its count can be short.", "Energies are from the valence-band top, and states are counted down to −12 eV, or −17 for Cs 5p. A shell may have gaps between its marks, so its centre is a mean and needn't be a level. Weight in a distant band can pull a mark far out, and the centre too.", "The shares of the highest filled and the lowest empty state are means over any states that are degenerate with them. Those within 0.3 eV can differ, since a flatter band nearby can outweigh that state.", "The rest of the states lies in shells that aren't named, such as most elements' outer s, or in no orbital, as between the atoms. Most metals' empty p shells aren't projected on, so their neighbours' counts and shares take in part of that weight.", "The empty d shell of Sr is projected on for the shares, and not for the counts.", "The empty d shell of Cs isn't projected on, so the other atoms' shares take in part of that weight.", "The d shell of Sr is wide enough to take in part of the neighbours' states, so its weight in the filled states can be too high.", "These states are calculated without spin–orbit coupling, which would split Cs 5p.", "The remaining notes are on the crystal's structure and ground state.", "The gap in r²SCAN is typically 20 to 30% too narrow, by our tests."], "values": {"filled_shells": {"Cs 5p": {"electrons_per_atom": 6.0, "centre_eV": -6.32, "lower_mark_eV": -6.8, "upper_mark_eV": -5.5}, "Nb 4d": {"electrons_per_atom": 2.6, "centre_eV": -3.51, "lower_mark_eV": -4.8, "upper_mark_eV": -1.8}, "O 2p": {"electrons_per_atom": 5.0, "centre_eV": -2.1, "lower_mark_eV": -4.3, "upper_mark_eV": -0.6}}, "shares_within_0.3_eV_of_the_valence_band_top_percent": {"O 2p": 97, "Sr 4d": 1, "the rest": 1}, "shares_within_0.3_eV_of_the_conduction_band_bottom_percent": {"Nb 4d": 94, "O 2p": 4, "Sr 4d": 2}, "shares_of_the_highest_filled_state_percent": {"O 2p": 99, "the rest": 1}, "shares_of_the_lowest_empty_state_percent": {"Nb 4d": 98, "Sr 4d": 2}}, "structure": {"cell": {"a": 3.944, "c": 15.415}, "sites": [["Cs", "1a", 0, 0, 0], ["Sr", "2g", 0, 0, 0.3562], ["Nb", "1d", 0.5, 0.5, 0.5], ["Nb", "2h", 0.5, 0.5, 0.2178], ["O", "2e", 0, 0.5, 0.5], ["O", "2h", 0.5, 0.5, 0.1036], ["O", "2h", 0.5, 0.5, 0.3736], ["O", "4i", 0, 0.5, 0.2443]], "relaxed_in": "r²SCAN", "starting_structure": "a calculated one from the Materials Project"}, "ground_state": {"method": "r²SCAN", "program": "our DFT code", "energy_above_hull_meV_per_atom": 0, "magnetic_order": "none"}, "notes_on_the_results": {"notes": ["The highest energy at which Cs 5p holds most of the states is −5.69 eV, with no empty range between that and the next filled states."]}, "run_times": {"this_property": ["Our DFT code, r²SCAN single point with density of states, 2 runs (16 atoms, 147 k-points, 784-point k-mesh for the density of states): 15 s each on 16 vCPUs (AMD EPYC).", "Of these, the runs added for the analysis of the shells (methods run: r²SCAN) used 4.0 vCPU-minutes.", "Of these, the runs added for the analysis of the band edges (methods run: r²SCAN) used 4.0 vCPU-minutes.", "A calculation may also rest on runs that weren't added for it."]}}